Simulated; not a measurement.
{"formula": "Ba3Sb2S7", "space_group": "C2/c", "property": "point defect", "of": {"defect": "Sb vacancy", "site": ["Sb", "8f", 0.2304, 0.0283, 0.9897]}, "method": {"name": "HSE06 supercell at one k-point, with the atoms held where r²SCAN+rVV10 left them after a search in PBEsol, and corrected for its size", "program": "VASP 6.6.1, with our DFT code for the band gap and the permittivities, and pydefect 0.10.1 for the correction"}, "notes": ["Charges from +3 to −1 were calculated, in a supercell of 48 atoms whose images lie 11.0 Å apart. There, at one mean-value k-point, away from Γ, VASP relaxed 17 defect structures with PBEsol, and then, with r²SCAN+rVV10, the best at each charge that the defect held. A relaxation stops, often at its first step in the second functional, once it is predicted to gain under 4 meV more in the first or 8 meV in the second, and that gain is counted. One that runs out of steps may have up to 50 meV left. The size correction (after Kumagai and Oba) uses a static permittivity of 10.5 to 12.3 by axis. Of two sites it is on the one that is lowest at a charge of +1, by 0.60 eV in PBEsol. Its other charges were started only there, and on another site its levels may differ.", "Only the nearest neighbours are listed, so longer bonds may be left out.", "The remaining notes are on the crystal's structure and ground state.", "The gap in r²SCAN+rVV10 is typically 20 to 30% too narrow, by our tests."], "caution": "Some of these results are doubtful; see the notes after them.", "structure": {"cell": {"a": 18.337, "b": 12.249, "c": 13.159, "beta": 110.14}, "sites": [["Ba", "8f", 0.0982, 0.0038, 0.1727], ["Ba", "8f", 0.1061, 0.4988, 0.1766], ["Ba", "8f", 0.131, 0.2551, 0.4428], ["Sb", "8f", 0.0836, 0.2769, 0.9079], ["Sb", "8f", 0.2304, 0.0283, 0.9897], ["S", "8f", 0.0523, 0.251, 0.6278], ["S", "8f", 0.0542, 0.2539, 0.1804], ["S", "8f", 0.0791, 0.4796, 0.9122], ["S", "8f", 0.0856, 0.0083, 0.9153], ["S", "8f", 0.1418, 0.2517, 0.1137], ["S", "8f", 0.2458, 0.1013, 0.6349], ["S", "8f", 0.2476, 0.1033, 0.362]], "relaxed_in": "r²SCAN+rVV10", "starting_structure": "a calculated one from the Materials Project"}, "values": {"host_band_gap_eV": 2.78, "stable_charges": [1, -1], "further_charges_may_be_stable": true, "transition_levels": [{"charges": "+1/-1", "above_valence_band_eV": 1.5, "below_conduction_band_eV": 1.28}]}, "ground_state": {"method": "r²SCAN+rVV10", "program": "our DFT code", "energy_above_hull_meV_per_atom": 0, "magnetic_order": "none"}, "notes_on_the_results": {"notes": ["VASP then ran HSE06 on five of the defect's structures and on the perfect cell, with the atoms held. Those are the states that were stable in r²SCAN or might become so, and the hybrid hasn't tested any other charge. The valence-band top is the perfect cell's highest level, moved by r²SCAN's step from its k-point to the true top, and the gap of 2.8 eV is HSE06's by our DFT code. These values leave out spin–orbit coupling, which hardly changes the ground state's gap.", "As the Fermi level rises through the gap, the defect's charge seems to go from +1 to −1. (+1/−1) lies 1.50 eV above the valence-band top and 1.28 eV below the conduction-band bottom. It takes more than one electron at once (negative U), and there the charge 0 lies 0.69 eV higher.", "Counting from the valence-band top, the study from r²SCAN+rVV10's energies, in the same gap, has (+2/+1) at 0.11 eV; (+1/−1) at 1.37 eV.", "At a charge of +1, one S atom nearby moves 2.1 Å, into the empty site, and then has 2 S at 2.09 Å. At a charge of −1, one S atom nearby moves 2.3 Å, into the empty site, and then has 2 S at 2.10 Å, and 5 atoms have between them formed 3 S–S bonds of 2.10 to 2.13 Å.", "The study in r²SCAN has these doubts, which the hybrid hasn't tested. A separate search, for the crystal's doping limits, found this defect lower, with a formation energy at the valence-band top of 4.83 eV at a charge of −2, 6.42 eV at −3, 8.71 eV at −4 and 10.06 eV at −5, though perhaps on another site. So a stable charge or a level may be missing or wrong here.", "HSE06 often makes so wide a gap too narrow, by a few tenths of an eV or, in the widest, by over 2 eV, so levels may lie further from one edge or both than is given, and one just inside the true gap may be missed."], "on_the_method": {"known_error": "This sort of defect wasn't checked systematically, but donors' levels deeper than 0.1 eV were 0.3 eV from measured ones on average, and anion vacancies' 0.5 eV."}}, "run_times": {"this_property": ["Our DFT code, r²SCAN single point, 2 runs (48 atoms): 11 s (9 k-points) and 28 s (30 k-points) on 16 vCPUs (AMD EPYC).", "Our DFT code, r²SCAN single point with band energies, 3 runs (48 atoms, 9 k-points): from 45 s (bands at 37 k-points) to 59 s (bands at 34 k-points) on 16 vCPUs (AMD EPYC), summing to 2.5 min.", "Our DFT code, HSE06 single point with band energies (48 atoms, 4 k-points, bands at 3 k-points): 7.3 min on 32 vCPUs (AMD EPYC).", "Our DFT code, r²SCAN single point with band energies (48 atoms, 18 k-points, bands at 4 k-points): 16 s on 16 vCPUs (AMD EPYC).", "Our DFT code, r²SCAN DFPT Γ-point phonons, permittivity and Born charges with their ground state (48 atoms, 16 k-points, further k-points of its own for the field's response): 5.2 min on 16 vCPUs (AMD EPYC).", "pydefect, finite-size charge corrections, 50 runs: 2 to 4 s each on 4 vCPUs (AMD EPYC), summing to 2.2 min.", "Its runs, timed or not, include those on the perfect crystal, and the semilocal search for the defect's structures."]}}